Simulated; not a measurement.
{"formula": "Y2NiRh3Ga4", "space_group": "P-4m2", "property": "Bader charges", "method": {"name": "r²SCAN, with Bader's analysis of the density", "program": "our DFT code", "known_error": "In our tests on over 100 crystals, our DFT code's and VASP's mean charges of an element differed by 0.01 e in the median, and by about 0.3 e at most, in perchlorates, where our DFT code's match a calculation with all the electrons."}, "notes": ["Sites are numbered by element in the order of the structure's list, and are given only where an element's atoms differ by 0.05 e or more.", "A Bader charge is not an oxidation state: in a salt it's usually smaller, and in an alloy it also counts how the atoms share the space.", "Our own script averages the atoms' charges, and gives any maximum of the density on a bond between two like atoms of a non-metal or metalloid to those atoms.", "Electrons between the atoms, as in an electride, count as an atom's unless the density has a maximum there."], "structure": {"cell": {"a": 4.092, "c": 10.331}, "sites": [["Y", "2g", 0, 0.5, 0.2432], ["Ni", "1a", 0, 0, 0], ["Rh", "1b", 0.5, 0.5, 0], ["Rh", "2g", 0, 0.5, 0.6373], ["Ga", "1c", 0.5, 0.5, 0.5], ["Ga", "1d", 0, 0, 0.5], ["Ga", "2g", 0, 0.5, 0.8748]], "relaxed_in": "r²SCAN", "starting_structure": "a calculated one from the Alexandria database"}, "values": {"mean_charges_e": {"Y": 1.8, "Ni": -0.42, "Rh": -1.23, "Ga": 0.13}, "charges_of_unlike_sites_e": {"Rh1": -0.98, "Rh2": -1.36, "Ga1": 0.28, "Ga2": 0.28, "Ga3": -0.02}, "mean_basin_volumes_Å3": {"Y": 15.5, "Ni": 15.3, "Rh": 22.1, "Ga": 15.1}}, "ground_state": {"method": "r²SCAN", "program": "our DFT code", "energy_above_hull_meV_per_atom": 39, "magnetic_order": "none"}, "run_times": {"this_property": ["Our DFT code, r²SCAN single point with Bader charges (10 atoms, 486 k-points): 51 s on 4 vCPUs (AMD EPYC)."]}}